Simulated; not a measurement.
{"formula": "C11H12O3", "space_group": "C2", "property": "spin–orbit splittings at the band edges", "method": {"name": "r²SCAN with spin–orbit coupling", "program": "dft", "known_error": "In our tests on 11 semiconductors with no atom heavier than tellurium, r²SCAN's split-off energies were typically 5% under the measured ones (in Carrier and Wei, arXiv:cond-mat/0403409), while its gaps are usually too narrow, and its spin splittings have had only one test against measurement (Sakano et al., arXiv:1205.3005)."}, "notes": ["The bands, and so the gap, were made self-consistent with spin–orbit coupling, with no atom moved.", "Coordinates of k are in the reciprocal axes of the conventional cell.", "The remaining notes are on the crystal's structure and ground state.", "In a crystal of molecules, the gap in r²SCAN+rVV10 was typically 35 to 45% narrower than by G₀W₀ in our tests."], "structure": {"cell": {"a": 31.974, "b": 3.731, "c": 7.378, "beta": 98.33}, "sites": [["C", "4c", 0.0378, -0.0006, 0.3429], ["C", "4c", 0.0575, 0.5, 0.8642], ["C", "4c", 0.0868, 0.2506, 0.1642], ["C", "4c", 0.0944, 0.4154, -0.0017], ["C", "4c", 0.1201, 0.1832, 0.3038], ["C", "4c", 0.1362, 0.4964, 0.9739], ["C", "4c", 0.1448, 0.6828, 0.8026], ["C", "4c", 0.1615, 0.2584, 0.2807], ["C", "4c", 0.1698, 0.4109, 0.1135], ["C", "4c", 0.1957, 0.1586, 0.4323], ["C", "4c", 0.2133, 0.4599, 0.0769], ["H", "4c", 0.0044, 0.9309, 0.3196], ["H", "4c", 0.0269, 0.4791, 0.9164], ["H", "4c", 0.0443, 0.1882, 0.4565], ["H", "4c", 0.0566, 0.7582, 0.3739], ["H", "4c", 0.1141, 0.0574, 0.4296], ["H", "4c", 0.1197, 0.8734, 0.7571], ["H", "4c", 0.1447, 0.4916, 0.6899], ["H", "4c", 0.175, 0.8222, 0.822], ["H", "4c", 0.1827, 0.0099, 0.5381], ["H", "4c", 0.2121, 0.3944, 0.4947], ["H", "4c", 0.217, 0.4892, 0.9318], ["H", "4c", 0.2199, -0.0039, 0.3818], ["O", "4c", 0.0467, 0.1589, 0.1754], ["O", "4c", 0.058, 0.5904, 0.7049], ["O", "4c", 0.2449, 0.4605, 0.1925]], "relaxed_in": "r²SCAN+rVV10", "starting_structure": "a measured one from the Crystallography Open Database"}, "values": {"r²SCAN_gap_without_the_coupling_eV": 2.5, "r²SCAN_gap_with_the_coupling_eV": 2.5, "valence_top_at": "zone-boundary point k = (1, 0, 0)", "conduction_bottom_at": "near k = (0.08, 0.47, −0.5)", "valence_spin_splitting_meV": 0, "valence_spin_splitting_coefficient_α_eV_Å": "under 0.05", "conduction_spin_splitting_meV": 0}, "ground_state": {"method": "r²SCAN+rVV10", "program": "dft", "energy_above_hull_meV_per_atom": 213, "magnetic_order": "none"}, "notes_on_the_results": {"notes": ["Without the coupling, neither edge is a threefold level that lies clear of the other bands, so no split-off energy is given.", "Spins at the valence edge: the band's two branches lie within 1 meV of each other. Near the zone-boundary point k = (1, 0, 0) they have no splitting that is linear in k, or one with a coefficient under 0.05 eV Å.", "Spins at the conduction edge: the band's two branches lie within 1 meV of each other. The edge lies 0.095 Å⁻¹ from the zone-boundary point k = (0.5, 0.5, −0.5), where time reversal makes them meet, and 1.4 meV lower than the band there. That is more than the splitting, so the edge has been moved by something else, and no linear coefficient describes it.", "The remaining notes are on the crystal's structure and ground state.", "Its volume ends 9% smaller than in the measured structure from which it began. The calculation leaves out thermal and zero-point expansion."]}, "run_times": {"this_property": ["r²SCAN single point, 2 runs (52 atoms): 13 s (36 k-points) and 28 s (100 k-points) on 16 vCPUs (Intel Xeon).", "r²SCAN single point with band energies, 2 runs (52 atoms, 36 k-points): 28 s (bands at 54 k-points) and 31 s (bands at 28 k-points) on 16 vCPUs (Intel Xeon).", "r²SCAN+SOC single point with band energies (52 atoms, 36 k-points, with a search for the band edges over many further k-points): 92 s on 16 vCPUs (Intel Xeon).", "Together these used 51 vCPU-minutes."]}}